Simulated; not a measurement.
{"formula": "SrCu2Al", "space_group": "R3m", "property": "relaxed structure and formation energy", "method": {"name": "r²SCAN", "program": "dft", "known_error": "On alloys and other crystals with few anions or none in our tests, it missed measured formation enthalpies by 0.05 eV per atom and volumes by 1.5% on average. Its competing phases and elements may have used any of our builds. Put on one zero, their energies agreed within 0.13 meV per atom in nine of ten, but about one magnetic run in fifty ended in another state."}, "notes": ["A learned potential took the relaxation's first steps, and DFT finished it. No distortion of lower symmetry was looked for, except any that an order of spins or orbitals brings, so the crystal may be unstable against one.", "The hull is built from a list of measured and predicted phases of these elements, in the same method. Most of those were relaxed by a learned potential and then loosely by DFT, which in a few left the potential's cell as it was.", "In our tests the cohesive energies of 22 transition metals missed by 0.4 eV per atom on average, and a compound carries its elements' errors in proportion.", "The states at the Fermi level are averaged over about 0.1 eV.", "A label such as Cu1 counts that element's sites, in the structure's order.", "The formation energy is relative to fcc Sr (ferromagnetic in r²SCAN, unlike the real metal; the moments lower that metal by about 8 meV per Sr atom), fcc Cu and fcc Al."], "structure": {"cell": {"a": 4.235, "c": 16.673}, "sites": [["Sr", "3a", 0, 0, 0], ["Cu", "3a", 0, 0, 0.1882], ["Cu", "3a", 0, 0, 0.5071], ["Al", "3a", 0, 0, 0.8117]], "relaxed_in": "r²SCAN", "before_relaxation": {"source": "a calculated one from the Alexandria database", "space_group": "Cm", "cell": {"a": 7.428, "b": 4.284, "c": 6.018, "beta": 113.23}, "sites": [["Sr", "2a", 0, 0, 0], ["Cu", "2a", 0.1816, 0, 0.5634], ["Cu", "2a", 0.4971, 0, 0.5089], ["Al", "2a", 0.805, 0, 0.4309]]}}, "values": {"formation_energy_eV_per_atom": -0.179, "energy_above_hull_meV_per_atom": 79, "cohesive_energy_eV_per_atom": 3.47, "band_gap_eV": 0.0, "states_at_fermi_level_per_eV_per_atom": 0.43, "unenhanced_sommerfeld_coefficient_mJ_per_K2_per_mol_of_atoms": 1.02, "density_g_per_cm3": 4.65, "volume_Å3_per_atom": 21.58, "magnetic_order": "none", "dimensions_of_bonding": 3, "is_polar": true, "nearest_neighbours_Å": {"Cu–Cu": 2.46, "Cu–Al": 2.49, "Sr–Cu": 3.14}, "neighbours": {"Sr": "10 Cu at 3.14 to 3.79 Å and 4 Al (1 at 3.14 and 3 at 3.44 Å)", "Cu1": "3 Cu at 2.46 Å, 3 Al at 2.55 Å and 4 Sr (1 at 3.14 and 3 at 3.44 Å)", "Cu2": "3 Cu at 2.46 Å, 3 Al at 2.49 Å and 6 Sr (3 at 3.61 and 3 at 3.79 Å)", "Al": "6 Cu (3 at 2.49 and 3 at 2.55 Å) and 4 Sr (1 at 3.14 and 3 at 3.44 Å)"}, "lowest_mixture_of_other_formulas": [{"formula": "SrCu7Al6", "space_group": "Cmcm", "share_of_atoms": 0.583, "formation_energy_eV_per_atom": -0.351, "structure_is_by_analogy": true}, {"formula": "SrCu", "space_group": "P6_3/mmc", "share_of_atoms": 0.417, "formation_energy_eV_per_atom": -0.076, "structure_is_from": "the Materials Project"}], "energy_above_that_mixture_meV_per_atom": 58}, "notes_on_the_results": {"notes": ["The crystal's relaxation began in space group Cm with 4 atoms in the primitive cell, and ended within 0.03 Å of the higher symmetry of space group R3m.", "The crystal lies 79 meV per atom above another structure of this formula, one built by analogy with a form of SrCu₂Ga, in space group R-3m. That structure has a formation energy of −0.258 eV per atom and 21.1 Å³ per atom, and is listed with 4 atoms in its primitive cell. On its own mesh of k-points, that structure's gap is zero in r²SCAN.", "No lower state came from starting with parallel spins."]}, "run_times": {"relaxation_and_ground_state": ["The learned potential PET-MAD, first guess at the structure, which DFT may not use (4 atoms): 11 s on 4 vCPUs (AMD EPYC).", "r²SCAN single point, 4 runs (4 atoms): from 15 s (400 k-points, light settings) to 27 s (400 k-points, spin-polarised, light settings) on 4 vCPUs (Intel Xeon), summing to 86 s.", "r²SCAN relaxation, 2 runs (4 atoms): 33 s (450 k-points, 14 steps) and 97 s (2,560 k-points, 10 steps) on 16 vCPUs (Intel Xeon).", "r²SCAN single point with band energies (4 atoms, 486 k-points, bands at 674 k-points): 13 s on 16 vCPUs (Intel Xeon).", "Together these used 45 vCPU-minutes."]}}